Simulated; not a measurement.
{"formula": "Pb3SnTe4", "space_group": "Pmn2_1", "property": "piezoelectric response", "method": {"name": "r²SCAN+rVV10, from the Berry phases and stresses of strained cells, the Born charges and the vibrations at Γ, at 0 K, with the response to a field in r²SCAN", "program": "dft", "known_error": "In our tests of r²SCAN on three crystals like wurtzite, d₃₃ was 2 to 20% from the measured one, and a soft crystal's coefficients, or those whose electrons' and atoms' parts largely cancel, can be much further off."}, "notes": ["The values leave out spin–orbit coupling.", "The remaining notes are on the crystal's structure and ground state.", "The ground state's two gaps alone don't show whether spin–orbit coupling has inverted the bands.", "Without spin–orbit coupling, the gap in r²SCAN+rVV10 of a compound of Pb, Bi or Po can be far wider than the real one, as it is in PbTe and Bi₂Te₃.", "With spin–orbit coupling a gap in r²SCAN+rVV10 is usually too narrow, unless the bands are inverted, so it needn't be nearer the real one than the gap without."], "caution": "Some of these results are doubtful; see the notes after them.", "structure": {"cell": {"a": 8.939, "b": 10.896, "c": 6.515}, "sites": [["Pb", "2a", 0, 0.1804, 0], ["Pb", "4b", 0.2262, 0.6602, 0.0023], ["Sn", "2a", 0, 0.8448, 0.514], ["Te", "2a", 0, 0.1789, 0.4941], ["Te", "2a", 0, 0.8781, 0.9784], ["Te", "4b", 0.2256, 0.6465, 0.493]], "relaxed_in": "r²SCAN+rVV10", "starting_structure": "a calculated one from the Alexandria database"}, "values": {"largest_longitudinal_e_C_per_m2": null, "largest_longitudinal_d_pC_per_N": null, "largest_shear_d_pC_per_N": null, "size_of_hydrostatic_d_pC_per_N": null, "largest_longitudinal_g_mV_m_per_N": null, "largest_thickness_coupling_k2_percent": null, "largest_shear_thickness_coupling_k2_percent": null, "largest_clamped_film_e31f_C_per_m2": null, "largest_harvesting_figure_GPa": null, "e_C_per_m2": null, "d_pC_per_N": null}, "ground_state": {"method": "r²SCAN+rVV10", "program": "dft", "energy_above_hull_meV_per_atom": 155, "magnetic_order": "none"}, "notes_on_the_results": {"notes": ["No reliable coefficients were found. The lowest vibration at Γ has a frequency of 18i cm⁻¹, which is within its error of zero, so the calculation can't tell whether the crystal would distort. That vibration's kinetic energy is 48% Te and 45% Pb.", "The remaining notes are on the crystal's structure and ground state.", "Another structure of this formula, one from the Materials Project in space group P4/mmm, lies 151 meV per atom below the crystal."]}, "run_times": {"this_property": ["r²SCAN+rVV10 finite-difference Γ-point phonons with their ground state, 2 runs (16 atoms): 4.1 min (54 k-points) and 24 min (144 k-points) on 16 vCPUs.", "r²SCAN DFPT permittivity and Born charges with their ground state (16 atoms, 54 k-points, 250-point k-mesh for the density and further k-points of its own for the field's response): 11 min on 16 vCPUs (AMD EPYC).", "Together these used 10 vCPU-hours."]}}